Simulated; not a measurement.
{"formula": "ScCu8Ga3", "space_group": "P3m1", "property": "relaxed structure and formation energy", "method": {"name": "r²SCAN", "program": "dft", "known_error": "On alloys and other crystals with few anions or none in our tests, it missed measured formation enthalpies by 0.05 eV per atom and volumes by 1.5% on average. Its competing phases and elements may have used any of our builds. Put on one zero, their energies agreed within 0.13 meV per atom in nine of ten, but about one magnetic run in fifty ended in another state."}, "notes": ["A learned potential took the relaxation's first steps, and DFT finished it. No distortion of lower symmetry was looked for, except any that an order of spins or orbitals brings, so the crystal may be unstable against one.", "The hull is built from a list of measured and predicted phases of these elements, in the same method. Most of those were relaxed by a learned potential and then loosely by DFT, which in a few left the potential's cell as it was.", "In our tests the cohesive energies of 22 transition metals missed by 0.4 eV per atom on average, and a compound carries its elements' errors in proportion.", "The states at the Fermi level are averaged over about 0.1 eV.", "A label such as Cu1 counts that element's sites, in the structure's order.", "The formation energy is relative to hcp Sc (ferromagnetic in r²SCAN, unlike the real metal; the moments lower that metal by about 40 meV per Sc atom), fcc Cu and α-Ga.", "Our list of phases has no other structure of this formula, so none was compared."], "values": {"formation_energy_eV_per_atom": -0.109, "energy_above_hull_meV_per_atom": 104, "cohesive_energy_eV_per_atom": 3.75, "band_gap_eV": 0.0, "states_at_fermi_level_per_eV_per_atom": 0.23, "unenhanced_sommerfeld_coefficient_mJ_per_K2_per_mol_of_atoms": 0.54, "density_g_per_cm3": 7.9, "volume_Å3_per_atom": 13.35, "magnetic_order": "none", "dimensions_of_bonding": 3, "is_polar": true, "nearest_neighbours_Å": {"Cu–Cu": 2.38, "Cu–Ga": 2.72, "Sc–Cu": 2.83}, "neighbours": {"Sc": "12 Cu (6 at 2.83, 3 at 2.86 and 3 at 2.88 Å) and 4 Ga (1 at 2.94 and 3 at 2.99 Å)", "Cu1": "6 Cu (3 at 2.43 and 3 at 2.47 Å), 3 Ga at 2.85 Å and 3 Sc at 2.86 Å [icosahedron]", "Cu2": "6 Cu (3 at 2.39 and 3 at 2.40 Å) and 6 Ga (3 at 2.84 and 3 at 2.85 Å) [icosahedron]", "Cu3": "6 Cu at 2.38 to 2.48 Å, 5 Ga (1 at 2.72, 2 at 2.83 and 2 at 2.86 Å) and 1 Sc at 2.88 Å [icosahedron]", "Cu4": "6 Cu (3 at 2.39, 1 at 2.47 and 2 at 2.48 Å), 4 Ga (1 at 2.76, 1 at 2.83 and 2 at 2.85 Å) and 2 Sc at 2.83 Å [icosahedron]", "Ga1": "12 Cu (3 at 2.72, 3 at 2.84 and 6 at 2.85 Å), 1 Sc at 2.94 Å and 3 Ga at 2.95 Å", "Ga2": "12 Cu (3 at 2.83, 3 at 2.85 and 6 at 2.86 Å), 1 Ga at 2.95 Å and 3 Sc at 2.99 Å", "Ga3": "12 Cu (3 at 2.76, 6 at 2.83 and 3 at 2.85 Å) and 4 Ga at 2.95 Å"}, "lowest_mixture_of_other_formulas": [{"formula": "Cu5Ga", "space_group": "P-62m", "share_of_atoms": 0.75, "formation_energy_eV_per_atom": -0.075, "structure_is_by_analogy": true}, {"formula": "Sc2CuGa3", "space_group": "P3m1", "share_of_atoms": 0.25, "formation_energy_eV_per_atom": -0.629, "structure_is_by_analogy": true}], "energy_above_that_mixture_meV_per_atom": 104}, "structure": {"cell": {"a": 4.866, "c": 7.813}, "sites": [["Sc", "1a", 0, 0, 0], ["Cu", "1b", "1/3", "2/3", 0.0715], ["Cu", "1b", "1/3", "2/3", 0.569], ["Cu", "3d", 0.1632, 0.8368, 0.3232], ["Cu", "3d", 0.503, 0.497, 0.814], ["Ga", "1a", 0, 0, 0.6241], ["Ga", "1c", "2/3", "1/3", 0.1307], ["Ga", "1c", "2/3", "1/3", 0.5085]], "relaxed_in": "r²SCAN", "before_relaxation": {"source": "a calculated one from the Alexandria database", "space_group": "P3m1", "cell": {"a": 4.896, "c": 8.051}, "sites": [["Sc", "1a", 0, 0, 0], ["Cu", "1b", "1/3", "2/3", 0.0714], ["Cu", "1b", "1/3", "2/3", 0.5676], ["Cu", "3d", 0.1637, 0.8363, 0.3213], ["Cu", "3d", 0.5024, 0.4976, 0.8138], ["Ga", "1a", 0, 0, 0.6293], ["Ga", "1c", "2/3", "1/3", 0.1255], ["Ga", "1c", "2/3", "1/3", 0.5028]]}}, "notes_on_the_results": {"notes": ["No lower state came from starting with parallel spins."]}, "run_times": {"relaxation_and_ground_state": ["The learned potential PET-MAD, first guess at the structure, which DFT may not use (12 atoms): 18 s on 4 vCPUs (AMD EPYC).", "r²SCAN single point, 5 runs (12 atoms): from 19 s (243 k-points, light settings) to 68 s (700 k-points) on 4 vCPUs (Intel Xeon), summing to 3.2 min.", "r²SCAN relaxation, 2 runs (12 atoms): 13 s (288 k-points, 5 steps) and 48 s (700 k-points, 4 steps) on 16 vCPUs (Intel Xeon).", "r²SCAN single point with band energies (12 atoms, 320 k-points, bands at 190 k-points): 23 s on 16 vCPUs (Intel Xeon).", "Together these used 36 vCPU-minutes."]}}